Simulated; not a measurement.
{"formula": "Ca3MgAu3", "space_group": "Cmcm", "property": "Mössbauer parameters", "of": {"nucleus": "197Au"}, "method": {"name": "r²SCAN", "program": "dft", "known_error": "Those of linear gold(I) were 11 to 38% too small, and those of square-planar gold(III) up to 1.9 mm/s off, most of all where the measured one is near zero."}, "notes": ["Spin–orbit coupling is left out, which can move the gradients at and beside Au. In our tests it moved some heavy elements' by next to nothing, and Bi's in Bi₂Se₃ by over half.", "The line was fitted to shifts from −1.47 to +2.45 mm/s, so one outside that range may be further off."], "values": {"sites": {"Au1": {"isomer_shift_mm_per_s": null, "quadrupole_splitting_mm_per_s": 1.98, "Vzz_1e21_V_per_m2": 17.6, "asymmetry": 0.62, "Vzz_axis": "along a"}, "Au2": {"isomer_shift_mm_per_s": null, "quadrupole_splitting_mm_per_s": 1.61, "Vzz_1e21_V_per_m2": 14.0, "asymmetry": 0.72, "Vzz_axis": "at 89° to its shortest bond (to Mg)"}}}, "structure": {"cell": {"a": 4.215, "b": 10.997, "c": 14.941}, "sites": [["Ca", "4c", 0, 0.0303, 0.25], ["Ca", "8f", 0, 0.3028, 0.1056], ["Mg", "4a", 0, 0, 0], ["Au", "4c", 0, 0.7498, 0.25], ["Au", "8f", 0, 0.4077, 0.5955]], "relaxed_in": "r²SCAN", "starting_structure": "a calculated one from the Alexandria database"}, "ground_state": {"method": "r²SCAN", "program": "dft", "energy_above_hull_meV_per_atom": 40, "magnetic_order": "none"}, "notes_on_the_results": {"notes": ["The parameters are for atoms at rest. Velocities are for the γ ray of 77.3 keV. The splitting has the sign of eQVzz, for the ground level's tabulated quadrupole moment Q of +547 mb (Stone, IAEA, INDC(NDS)-0833, 2021). A site's number counts its element's sites in the structure's order.", "At Au1 the isomer shift comes out as +6.14 mm/s.", "At Au2 the isomer shift comes out as +6.24 mm/s.", "By Löwdin's projections in the DFT code, Au1's d orbitals hold 9.70 electrons, and dxy + dx²−y² − (dxz + dyz)/2 − dz² is 0.00, with z along the axis of Vzz; Au2's d orbitals hold 9.75 electrons, and dxy + dx²−y² − (dxz + dyz)/2 − dz² is +0.01, with z along the axis of Vzz. These counts move charge from anions to cations, so they compare only between sites with like neighbours, and to about 0.03 electron. A positive imbalance makes Vzz more positive, but uneven p orbitals, which aren't counted, often outweigh it.", "The isomer shift is against a source in Pt, from the density at the nucleus by a straight line that is fitted to the measured shifts of 12 sites. It misses those by nearly a fifth of their range, so the shift isn't given as a value."]}, "run_times": {"this_property": ["r²SCAN single point with electric field gradients (14 atoms, 576 k-points): 2.4 min on 4 vCPUs (Intel Xeon).", "r²SCAN single point with electric field gradients on a coarser k-mesh as a check (14 atoms, 288 k-points): 1.9 min on 4 vCPUs (Intel Xeon).", "r²SCAN single point (14 atoms, 288 k-points): 20 s on 16 vCPUs (AMD EPYC).", "Together these used 23 vCPU-minutes."]}}